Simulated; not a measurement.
{"defect": "interstitial O", "place": "0.3 Å into the amorphous SiO₂ from interface 2, the N face, (000-1), of GaN under SiO₂", "stack": "SiO₂ on the polar faces of GaN", "series": ["interstitial O in a stack of SiO₂ on the polar faces of GaN, by its depth at interface 2, the N face, (000-1), of GaN under SiO₂"], "model": "The clean cell has 266 atoms and is 11.5 × 11.5 Å in the plane. It repeats 12 Å of GaN and 13 Å of amorphous SiO₂, with no vacuum. In the plane the GaN has r²SCAN's lattice constant (a = 3.184 Å). The film is one small, fully bonded network of about 2.3 g/cm³, which stands in for the glass. Interface 1 has 12 Ga–O bonds to the film. Interface 2 has seven N–Si and four N–Ga bonds to the film, with four Ga atoms in the film beside it. Both faces' bonding was chosen by counting electrons, to fill every bond and to offset the crystal's polarisation. The cell has one threefold Ga atom and three threefold O atoms. The cell is one of 48 networks that were annealed by switching bonds under a model of springs, with six H atoms on chosen sorts of site. The learned potential PET-MAD relaxed the lowest, and r²SCAN chose among eight for a low energy, a clean gap, a small field in the channel and a usual density. The cell was aged until 47 anneals and pushes with PET-MAD proposed nothing that r²SCAN put 0.01 eV lower. r²SCAN then relaxed its atoms and its period. A real interface has many local structures, and this is only one.", "method": "Plane-wave PAW DFT in our DFT code, with waves that fade out about a cutoff of 510 eV and end at 561, the one k-point (¼, ¼, ¼) and 0.01 eV of Gaussian smearing. The meta-GGA r²SCAN and the screened hybrid HSE06 each relaxed all the atoms, at a fixed lattice. The learned potential PET-MAD, which knows no charge, relaxed 76 starts near this site and proposed 31 forms. Rough neutral single points, and then the relaxed states' orbitals, suggested which charges could be stable with the Fermi level between about -1.0 and 4.8 eV on HSE06's scale below. No charge past ±4 was tried, nor past ±2 in a cell that differs from the clean one only by an O atom or an added H. r²SCAN relaxed the likeliest forms, and some that were built by rule, with the charge +2, +1, 0, −1 or −2. In each charge that it held, it also relaxed any new form among the lowest two that another learned potential found from those forms and 32 or more distortions. That search had two rounds, whose starts and forms are counted together, repeats included. The second had more and other distortions, and handed up to twice as many forms to r²SCAN. HSE06 relaxed the lowest of them and further starts, with the charge +2, +1, 0, −1 or −2. Each charge's lowest state was then solved again, in every functional, with a free spin and a search for lower electronic states. A charge counts only if it stays at the defect. Its periodic images are removed by this study's own solution of Komsa and Pasquarello's model, with a Gaussian charge and a fitted dipole between layers of calculated permittivity, lined up at the far atoms. As a check, HSE06 relaxed each state again in a cell of twice the area, without that search. A layer's band edges are calculated apart, in the same functional on a k-mesh, and lined up by the potential at its inner atoms. They are the bulk material's, and lack a thin layer's confinement, though a monolayer's are those of the lone sheet. A crystal's have r²SCAN's shift from spin–orbit coupling, which nothing else has, and a glass's lie in the tails of its bands. No energy has vibrations or temperature.", "known_errors": "Against 10 measured levels of dangling bonds at Si and SiC under SiO₂, HSE06 was 0.58 eV off on average (28% of the gap). That failed our check, as it did no better between like cases than predicting no change. On Si its +1/0 levels were on average 0.31 eV too low (28%), and its 0/−1 levels 0.13 eV too high (12%). On SiC those of a C adatom over a second-layer C, which may not be the measured centre, were 2.01 eV too high (62%). On the hollow site, which was tried afterwards, its +1/0 level was 0.43 eV too low (13%), and its 0/−1 level 0.92 eV too high (28%). Against 46 measured levels of main-group defects in bulk crystals, placed in the middle of such stacks' channels, HSE06 gave a value for 43, and was 0.13 eV off on average (7% of the gap). That missed our marks, but beat predicting no change between like cases. Against 24 measured levels of transition metals placed likewise, HSE06 was 0.18 eV off on average (13% of the gap). That passed our check. Against 9 measured levels in insulators, which are less surely assigned, HSE06 gave a value for 7, and was 0.54 eV off on average (8% of the insulator's calculated gap), mostly too low. That missed our marks, but beat predicting no change between like cases. Against 36 measured valence offsets at insulators, HSE06 was 0.73 eV off on average (36% of their size), mostly too low. That missed our marks, but beat predicting no change between like cases. HSE06's isotropic hyperfine couplings were a median of 22% from 9 measured ones. That missed our marks, but beat predicting no change between like cases. This stack's HSE06 barrier for holes from GaN into amorphous SiO₂, at its (0001) face, is 1.16 eV (53%) under the median of 4 laboratories' measurements, which span 1.4 eV. This stack's HSE06 barrier for holes from GaN into amorphous SiO₂, at its (000-1) face, is 1.60 eV (60%) under the median of 2 laboratories' measurements, which span 1.1 eV. This stack's HSE06 barrier for electrons from GaN into amorphous SiO₂, at its (0001) face, is 0.31 eV (11%) over one laboratory's measurement. This stack's HSE06 barrier for electrons from GaN into amorphous SiO₂, at its (000-1) face, is 1.10 eV (52%) over one laboratory's measurement. A 4×4 k-mesh moved r²SCAN's formation energies of seven defects by up to 0.03 eV (about 1%) in a stack on Si that is 12 Å wide, and a Si vacancy's by 0.18 eV (about 5%) in one of 11 Å. The search for forms had one round unless the method says two, and it can miss a lower one, above all in a glass. After one round, a harder search put some charge over 0.1 eV lower in r²SCAN in 18 of 70 random defects, by 0.55 eV on average (19% of those formation energies) and up to 1.3. After two, a third round did so in 8 of 50 others, by 0.47 eV on average (23% of those formation energies) and up to 1.0. A state with fewer than two unpaired electrons had our DFT code's light search for lower electronic states, and its standard one lowered none of 180 such states. In 139 defects, VASP's r²SCAN levels on the same structures differed by 0.02 eV on average (0.8% of the first layer's HSE06 gap).", "notes": ["In HSE06 these atoms have left their sites in the clean stack, by up to 1.9 Å: in charge 0, O170; in charge −2, Si206. The energies and levels of such a charge include that rearrangement.", "In HSE06's charge +2, +1 and 0 the added atom has displaced one of the stack's own, which leaves O170 as the interstitial. ", "In HSE06's charge −2 the atoms that have moved or rebonded reach nearly or right across the cell, so that form may need its own periodic images. ", "The defect may have further levels in its own layer's wider gap, since a charge whose orbital lies in the bands of GaN can't be kept on it here.", "In charge −2 it lies 3.9 Å into the amorphous SiO₂ from interface 2, the N face, (000-1), of GaN under SiO₂.", "At a level outside the gap of GaN, one of the two charges would in time give its carrier to those bands. It stays at the defect here, since this thin cell's gap is wider or its own atoms hold it."], "conventions": "Edges, levels and orbitals count from each functional's own valence edge of GaN, where that layer comes nearest to the defect. A formation energy has the Fermi level there, and exchanges atoms with O₂ molecules. Atoms keep their numbers in the clean stack. The near atoms' places count from the defect's centre, with z across the layers. Each is at its periodic image nearest that, so a bond may cross the cell's edge. An IAO charge is an atom's charge in our DFT code's intrinsic atomic orbitals. A distortion includes any shift of whole layers against each other, which so small a cell can exaggerate.", "band_edges_eV": {"HSE06": {"GaN": {"valence": 0.0, "conduction": 3.21}, "amorphous SiO₂": {"valence": -1.04, "conduction": 6.43}}, "HISS": {"GaN": {"valence": 0.0, "conduction": 4.06}, "amorphous SiO₂": {"valence": -1.29, "conduction": 7.25}}, "TASK": {"GaN": {"valence": 0.0, "conduction": 3.11}, "amorphous SiO₂": {"valence": -0.88, "conduction": 7.62}}, "r²SCAN": {"GaN": {"valence": 0.0, "conduction": 2.36}, "amorphous SiO₂": {"valence": -0.76, "conduction": 5.61}}, "G₀W₀ from HSE06, in the bulk crystal, on HSE06's scale, with no like correction to the defect's levels": {"known_error": "G₀W₀'s edges aren't shown to be better than the hybrids'. It has no vertex terms or vibrations, its gap of Si is 1.41 eV, or 26% over the 1.12 measured at room temperature, and a start from r²SCAN made seven crystals' gaps 6 to 15% narrower.", "GaN": {"valence": -0.8, "conduction": 3.11}}}, "lowest held charges as the Fermi level rises through the gap of GaN": {"HSE06": ["0", "−2"], "HISS": ["+1", "0", "−2"], "TASK": ["0", "−2"], "r²SCAN": ["0", "−2"]}, "charge_transition_levels": [{"charges": "+2/+1", "eV": {"HSE06": -0.53, "HISS": -0.17, "TASK": -1.52}, "against GaN": {"under the valence edge": ["HSE06", "HISS", "TASK"]}, "in_HSE06": {"both_charges_can_be_the_lowest": true, "mass_weighted_distortion_angstrom_root_u": 4.6, "note": "The two charges differ in their bonds, so the distortion and any relaxation energy include that rebonding, which may have a barrier.", "from the edges of GaN, eV": {"over_valence": -0.53, "under_conduction": 3.74}, "from the edges of amorphous SiO₂, eV": {"over_valence": 0.52, "under_conduction": 6.96}, "eV in a cell of twice the area": -0.47}}, {"charges": "+1/0", "eV": {"HSE06": -0.06, "HISS": 0.1, "TASK": -0.61}, "against GaN": {"under the valence edge": ["HSE06", "TASK"], "in the gap": ["HISS"]}, "in_HSE06": {"both_charges_can_be_the_lowest": true, "mass_weighted_distortion_angstrom_root_u": 3.8, "note": "The two charges differ in their bonds, so the distortion and any relaxation energy include that rebonding, which may have a barrier.", "from the edges of GaN, eV": {"over_valence": -0.06, "under_conduction": 3.27}, "from the edges of amorphous SiO₂, eV": {"over_valence": 0.98, "under_conduction": 6.49}, "at the fixed atoms of charge +1": {"vertical_level_eV": 1.76, "relaxation_energy_eV": 1.83}, "eV in a cell of twice the area": -0.06}}, {"charges": "0/−2", "eV": {"HSE06": 2.41, "HISS": 2.66, "TASK": 1.98, "r²SCAN": 1.79}, "against GaN": {"in the gap": ["HSE06", "HISS", "TASK", "r²SCAN"]}, "in_HSE06": {"both_charges_can_be_the_lowest": true, "mass_weighted_distortion_angstrom_root_u": 25.1, "note": "The two charges differ in their bonds, so the distortion and any relaxation energy include that rebonding, which may have a barrier.", "from the edges of GaN, eV": {"over_valence": 2.41, "under_conduction": 0.8}, "from the edges of amorphous SiO₂, eV": {"over_valence": 3.45, "under_conduction": 4.02}}}], "U = E(q+1) + E(q−1) − 2E(q), in eV, by q": {"+1": {"HSE06": 0.46, "HISS": 0.26, "TASK": 0.92}}, "charge_states": [{"charge": "+2", "formation_energy_eV": {"HSE06": 1.09, "HISS": 0.55}, "in_HSE06": {"net_spin_moment_mu_B": 0, "atoms": [{"atom": "O267", "bonds_angstrom": {"O171": 1.461, "Si209": 1.786, "Ga169": 2.039}, "bond_angles_degrees": [84.0, 109.4, 117.9], "iao_charge": -0.38}, {"atom": "N5", "bonds_angstrom": {"O170": 1.453, "Ga23": 1.939, "Ga18": 1.972, "Ga21": 1.976}, "bond_angles_degrees": [80.3, 106.4, 113.5, 114.4, 114.6, 123.7], "iao_charge": -0.49, "iao_charge_in_the_clean_stack": -0.92}, {"atom": "Si209", "bonds_angstrom": {"O162": 1.553, "O246": 1.594, "O170": 1.623, "O267": 1.786}, "bond_angles_degrees": [94.1, 98.6, 106.1, 109.4, 118.1, 126.7], "iao_charge": 1.79, "iao_charge_in_the_clean_stack": 1.71}, {"atom": "Ga169", "bonds_angstrom": {"O172": 1.765, "N8": 1.899, "O251": 1.955, "O267": 2.039}, "bond_angles_degrees": [86.5, 99.9, 101.2, 107.9, 121.4, 127.4], "iao_charge": 1.17, "iao_charge_in_the_clean_stack": 1.16}, {"atom": "O170", "bonds_angstrom": {"N5": 1.453, "Si209": 1.623}, "bond_angles_degrees": [124.3], "iao_charge": -0.59, "iao_charge_in_the_clean_stack": -0.88}, {"atom": "O171", "bonds_angstrom": {"O267": 1.461, "Si186": 1.747}, "bond_angles_degrees": [124.6], "iao_charge": -0.45, "iao_charge_in_the_clean_stack": -0.89}], "new_bonds_angstrom": {"N5–O170": 1.45, "Ga169–O251": 1.96, "Ga169–O267": 2.04, "O171–O267": 1.46, "Si209–O267": 1.79}, "broken_bonds_angstrom": {"N5–Si209": 2.72, "Ga169–O170": 3.13, "Ga169–O171": 2.38}, "largest_move_of_a_host_atom_angstrom": {"within 5 Å": 1.76, "beyond": 0.36}, "localised_orbitals": [{"eV": 3.13, "spin": "both", "filling": 0.0, "share_on_the_near_atoms": 0.77, "largest_shares": {"O171": 0.28, "O267": 0.27, "Si209": 0.05}}], "included_correction_for_periodic_images_eV": 0.6, "near_atoms_angstrom": {"O267": [0.03, -0.5, 0.14], "Si209": [-1.34, 0.47, 0.73], "O171": [0.18, -1.87, 0.64], "Ga169": [1.67, -0.13, 1.29], "O246": [-0.6, 1.88, 0.86], "O170": [-1.32, -0.19, 2.22], "O251": [1.9, 1.78, 0.95], "O162": [-2.79, 0.46, 0.19], "Si206": [0.63, 2.82, 1.38], "Si186": [-0.68, -3.25, 0.0], "O244": [-1.67, -2.75, -1.08], "H176": [-0.63, -2.34, 2.49], "O172": [3.37, -0.31, 0.84], "N8": [1.57, -0.16, 3.19], "N5": [-1.45, 0.57, 3.45], "O248": [-2.34, -1.13, -2.78], "Ga23": [0.34, 1.14, 3.94], "Ga18": [-1.94, -1.23, 4.1], "Ga21": [-2.82, 1.95, 3.74]}}, "change of HSE06's formation energy in a cell of twice the area, eV": -0.09}, {"charge": "+1", "formation_energy_eV": {"HSE06": 0.57, "HISS": 0.38}, "in_HSE06": {"net_spin_moment_mu_B": 1, "atoms": [{"atom": "O267", "bonds_angstrom": {"Si209": 1.649, "Ga169": 1.903}, "bond_angles_degrees": [115.5], "iao_charge": -0.68}, {"atom": "O171", "bonds_angstrom": {"Si186": 1.677, "Ga169": 2.061}, "bond_angles_degrees": [163.0], "iao_charge": -0.62, "iao_charge_in_the_clean_stack": -0.89}, {"atom": "N5", "bonds_angstrom": {"O170": 1.454, "Ga23": 1.939, "Ga18": 1.956, "Ga21": 1.968}, "bond_angles_degrees": [80.4, 107.1, 113.7, 114.0, 114.9, 122.7], "iao_charge": -0.49, "iao_charge_in_the_clean_stack": -0.92}, {"atom": "Si209", "bonds_angstrom": {"O162": 1.571, "O246": 1.615, "O267": 1.649, "O170": 1.655}, "bond_angles_degrees": [101.4, 102.0, 102.7, 105.8, 114.1, 127.5], "iao_charge": 1.78, "iao_charge_in_the_clean_stack": 1.71}, {"atom": "Ga169", "bonds_angstrom": {"O172": 1.813, "O267": 1.903, "N8": 1.978, "O171": 2.061, "O251": 2.16}, "iao_charge": 1.16, "iao_charge_in_the_clean_stack": 1.16}, {"atom": "O170", "bonds_angstrom": {"N5": 1.454, "Si209": 1.655}, "bond_angles_degrees": [122.2], "iao_charge": -0.58, "iao_charge_in_the_clean_stack": -0.88}], "new_bonds_angstrom": {"N5–O170": 1.45, "Ga169–O251": 2.16, "Ga169–O267": 1.9, "Si209–O267": 1.65}, "broken_bonds_angstrom": {"N5–Si209": 2.72, "Ga169–O170": 3.04}, "largest_move_of_a_host_atom_angstrom": {"within 5 Å": 1.76, "beyond": 0.19}, "hirshfeld_spins": {"O171": 0.54, "O267": 0.35}, "hyperfine_couplings_MHz": [{"atom": "O171", "isotope": "O-17", "isotropic": -63.8, "principal_values": [-254.0, 31.2, 31.3]}, {"atom": "O267", "isotope": "O-17", "isotropic": -76.7, "principal_values": [-204.6, -13.4, -12.1]}, {"atom": "Si186", "isotope": "Si-29", "isotropic": 25.2, "principal_values": [23.6, 25.5, 26.5]}, {"atom": "O158", "isotope": "O-17", "isotropic": -1.6, "principal_values": [-21.2, 8.0, 8.4]}], "localised_orbitals": [{"eV": 1.0, "spin": "down", "filling": 0.0, "share_on_the_near_atoms": 0.92, "largest_shares": {"O171": 0.5, "O267": 0.33}}], "included_correction_for_periodic_images_eV": 0.15, "near_atoms_angstrom": {"O267": [0.01, -0.14, 0.03], "Si209": [-1.32, 0.56, 0.71], "Ga169": [1.5, -0.36, 1.18], "O171": [0.52, -2.12, 0.75], "O246": [-0.79, 2.04, 1.1], "O170": [-1.36, -0.19, 2.19], "O251": [1.83, 1.77, 0.99], "O162": [-2.8, 0.53, 0.18], "Si206": [0.6, 2.81, 1.43], "O244": [-1.48, -2.68, -1.03], "Si186": [-0.52, -3.25, 0.08], "O172": [3.29, -0.29, 0.91], "H176": [-0.61, -2.35, 2.5], "N8": [1.54, -0.19, 3.15], "N5": [-1.46, 0.56, 3.43], "O248": [-2.32, -1.14, -2.76], "Ga23": [0.34, 1.11, 3.91], "Ga18": [-1.94, -1.22, 4.08], "Ga21": [-2.82, 1.95, 3.73]}}, "change of HSE06's formation energy in a cell of twice the area, eV": -0.03}, {"charge": "0", "formation_energy_eV": {"HSE06": 0.5, "HISS": 0.48, "r²SCAN": 0.38}, "in_HSE06": {"net_spin_moment_mu_B": 0, "atoms": [{"atom": "O267", "bonds_angstrom": {"Si209": 1.59, "Ga169": 1.864}, "bond_angles_degrees": [118.1], "iao_charge": -0.87}, {"atom": "N5", "bonds_angstrom": {"O170": 1.454, "Ga23": 1.936, "Ga18": 1.945, "Ga21": 1.956}, "bond_angles_degrees": [80.3, 107.8, 113.8, 114.2, 115.3, 121.2], "iao_charge": -0.49, "iao_charge_in_the_clean_stack": -0.92}, {"atom": "Si209", "bonds_angstrom": {"O162": 1.588, "O267": 1.59, "O246": 1.632, "O170": 1.683}, "bond_angles_degrees": [99.4, 102.5, 105.3, 105.5, 111.8, 128.3], "iao_charge": 1.77, "iao_charge_in_the_clean_stack": 1.71}, {"atom": "Ga169", "bonds_angstrom": {"O172": 1.86, "O267": 1.864, "O171": 1.885, "N8": 2.077}, "bond_angles_degrees": [88.7, 90.1, 105.8, 119.1, 124.5, 129.0], "iao_charge": 1.15, "iao_charge_in_the_clean_stack": 1.16}, {"atom": "O170", "bonds_angstrom": {"N5": 1.454, "Si209": 1.683}, "bond_angles_degrees": [122.0], "iao_charge": -0.57, "iao_charge_in_the_clean_stack": -0.88}], "new_bonds_angstrom": {"N5–O170": 1.45, "Ga169–O267": 1.86, "Si209–O267": 1.59}, "broken_bonds_angstrom": {"N5–Si209": 2.75, "Ga169–O170": 3.03}, "largest_move_of_a_host_atom_angstrom": {"within 5 Å": 1.79, "beyond": 0.11}, "included_correction_for_periodic_images_eV": 0.0, "near_atoms_angstrom": {"O267": [0.0, 0.0, 0.0], "Si209": [-1.3, 0.61, 0.69], "Ga169": [1.38, -0.6, 1.1], "O246": [-0.86, 2.09, 1.2], "O170": [-1.42, -0.17, 2.17], "O171": [0.68, -2.34, 0.96], "O251": [1.82, 1.81, 1.0], "O162": [-2.8, 0.58, 0.16], "O244": [-1.33, -2.61, -0.97], "Si206": [0.58, 2.79, 1.45], "Si186": [-0.4, -3.25, 0.17], "O172": [3.21, -0.34, 0.93], "N8": [1.51, -0.21, 3.14], "H176": [-0.58, -2.36, 2.52], "O248": [-2.29, -1.15, -2.74], "N5": [-1.48, 0.56, 3.43], "Ga23": [0.33, 1.1, 3.88], "Ga18": [-1.96, -1.21, 4.06], "Ga21": [-2.83, 1.95, 3.73]}}, "change of HSE06's formation energy in a cell of twice the area, eV": -0.03, "higher_forms_without_the_electronic_search": {"r²SCAN": [{"eV_higher": 1.28, "net_spin_moment_mu_B": 0, "new_bonds_angstrom": {"Si179–O267": 1.65, "O249–O267": 1.46}, "broken_bonds_angstrom": {"Si179–O249": 2.62}}, {"eV_higher": 1.42, "net_spin_moment_mu_B": 0, "new_bonds_angstrom": {"Si183–O267": 1.66, "O249–O267": 1.45}, "broken_bonds_angstrom": {"Si183–O249": 2.53}}, {"eV_higher": 1.7, "net_spin_moment_mu_B": 0, "new_bonds_angstrom": {"O160–O267": 1.52, "Si206–O267": 1.7}}, {"eV_higher": 1.8, "net_spin_moment_mu_B": 0, "new_bonds_angstrom": {"O162–O267": 1.54, "Si209–O267": 1.72}}, {"eV_higher": 2.38, "net_spin_moment_mu_B": 0, "new_bonds_angstrom": {"Si206–O267": 1.72, "O246–O267": 1.52}}, {"eV_higher": 2.41, "net_spin_moment_mu_B": 0, "new_bonds_angstrom": {"Si179–O246": 2.11, "Si206–O267": 1.67, "O246–O267": 1.46}, "broken_bonds_angstrom": {"Si206–O246": 2.37}}]}}, {"charge": "−2", "formation_energy_eV": {"HSE06": 5.33, "HISS": 5.8}, "in_HSE06": {"net_spin_moment_mu_B": 0, "atoms": [{"atom": "O267", "bonds_angstrom": {"Si206": 1.605, "Si183": 1.661}, "bond_angles_degrees": [114.1], "iao_charge": -0.9}, {"atom": "N11", "bonds_angstrom": {"Ga24": 1.839, "Ga23": 1.839, "Ga27": 1.846}, "bond_angles_degrees": [116.6, 119.7, 123.3], "iao_charge": -0.93, "iao_charge_in_the_clean_stack": -0.92}, {"atom": "Si206", "bonds_angstrom": {"O246": 1.593, "O160": 1.604, "O267": 1.605, "O249": 1.619}, "bond_angles_degrees": [94.7, 103.8, 107.7, 107.9, 117.2, 122.7], "iao_charge": 1.82, "iao_charge_in_the_clean_stack": 1.72}, {"atom": "Ga24", "bonds_angstrom": {"N11": 1.839, "N12": 1.929, "O160": 1.986, "N6": 2.071}, "bond_angles_degrees": [83.6, 99.6, 103.0, 116.3, 120.3, 120.6], "iao_charge": 0.93, "iao_charge_in_the_clean_stack": 0.84}, {"atom": "N39", "bonds_angstrom": {"Ga51": 1.853, "Ga57": 1.861, "Ga56": 1.882}, "bond_angles_degrees": [112.8, 113.1, 114.3], "iao_charge": -0.91, "iao_charge_in_the_clean_stack": -0.85}, {"atom": "Ga169", "bonds_angstrom": {"O172": 1.797, "O251": 1.817, "O170": 1.825, "N8": 1.966}, "bond_angles_degrees": [91.0, 102.4, 102.8, 103.4, 112.5, 140.0], "iao_charge": 1.15, "iao_charge_in_the_clean_stack": 1.16}, {"atom": "O171", "bonds_angstrom": {"Si186": 1.6, "Ga157": 2.055}, "bond_angles_degrees": [80.4], "iao_charge": -0.94, "iao_charge_in_the_clean_stack": -0.89}, {"atom": "Si183", "bonds_angstrom": {"O236": 1.611, "O210": 1.63, "O212": 1.658, "O267": 1.661}, "bond_angles_degrees": [98.3, 100.0, 101.5, 103.6, 116.8, 137.9], "iao_charge": 1.82, "iao_charge_in_the_clean_stack": 1.84}], "new_bonds_angstrom": {"Ga24–O160": 1.99, "Ga157–O171": 2.06, "Ga169–O251": 1.82, "Si183–O267": 1.66, "Si206–O249": 1.62, "Si206–O267": 1.61}, "broken_bonds_angstrom": {"N11–Si206": 3.84, "Ga24–N39": 2.83, "Ga169–O171": 3.2, "Si183–O249": 2.43, "Si206–O251": 3.32}, "largest_move_of_a_host_atom_angstrom": {"within 5 Å": 1.96, "beyond": 0.72}, "included_correction_for_periodic_images_eV": 0.12, "near_atoms_angstrom": {"O170": [-0.27, -0.58, 1.03], "Ga169": [1.48, -0.16, 1.38], "Si209": [-1.39, 0.51, 1.38], "O246": [-0.82, 1.88, 0.76], "O251": [1.87, 1.57, 0.98], "O162": [-2.89, 0.23, 0.91], "O244": [-1.27, -2.66, -1.01], "O172": [3.14, -0.68, 0.91], "O171": [0.59, -3.21, 1.03], "Si206": [-0.8, 3.36, 0.16], "H176": [-0.47, -2.49, 2.39], "N5": [-1.49, 0.62, 3.18], "N8": [1.54, -0.2, 3.34], "Si186": [-0.56, -3.66, 0.01], "O248": [-2.26, -1.2, -2.76], "O267": [-0.59, 3.67, -1.4], "Ga23": [0.26, 1.13, 3.91], "O160": [-0.01, 4.3, 1.2], "O249": [-2.36, 3.8, 0.18], "N11": [0.66, 2.91, 3.69], "O210": [-2.84, 3.22, -2.6], "Ga24": [-0.56, 4.15, 3.11], "Si183": [-1.87, 4.44, -2.11], "N6": [-2.57, 3.66, 2.98], "Ga157": [0.82, -5.25, 1.14], "Ga27": [2.43, 3.39, 3.88], "O236": [-1.06, 5.22, -3.26], "N12": [0.3, -5.44, 3.15], "O212": [-3.02, 5.57, -1.7], "Ga56": [0.66, 2.93, 6.26], "N39": [-0.67, 4.21, 5.93], "Ga51": [-2.35, 3.66, 6.49], "Ga57": [0.24, -5.55, 6.5]}}, "higher_forms_without_the_electronic_search": {"HSE06": [{"eV_higher": 0.15, "net_spin_moment_mu_B": 0, "new_bonds_angstrom": {"Ga24–O160": 2.02, "Ga157–O171": 1.83, "O158–Si183": 1.77, "Ga169–O251": 1.8, "Si183–O267": 1.77, "Si206–O249": 1.63, "Si206–O267": 1.58}, "broken_bonds_angstrom": {"N11–Si206": 3.85, "Ga24–N39": 2.85, "Ga157–O158": 2.77, "Ga169–O171": 3.82, "Si183–O249": 2.34, "Si206–O251": 3.34}}], "r²SCAN": [{"eV_higher": 0.18, "net_spin_moment_mu_B": 0, "new_bonds_angstrom": {"Ga24–O160": 2.03, "Ga157–O171": 1.84, "O158–Si183": 1.78, "Ga169–O251": 1.8, "Si183–O267": 1.77, "Si206–O249": 1.64, "Si206–O267": 1.58}, "broken_bonds_angstrom": {"N11–Si206": 3.83, "Ga24–N39": 2.82, "Ga157–O158": 2.74, "Ga169–O171": 3.76, "Si183–O249": 2.32, "Si206–O251": 3.31}}, {"eV_higher": 0.26, "net_spin_moment_mu_B": 0, "new_bonds_angstrom": {"N11–Ga56": 2.17, "Ga24–O160": 1.99, "Si206–O267": 1.53}, "broken_bonds_angstrom": {"N11–Si206": 3.51, "Ga24–N39": 2.67, "Ga56–N71": 2.38}}]}}], "to_add_to_HSE06's_formation_energies_eV": {"with O from amorphous SiO₂ that is in equilibrium with the element Si": 4.29}, "charges_tried_and_not_held": {"HSE06": {"−1": "the charge or a change of bonds went elsewhere in the stack"}, "r²SCAN": {"+2": "a hole lay in the stack's own filled states, wholly or in part", "+1": "a hole lay in the stack's own filled states, wholly or in part", "−1": "the charge or a change of bonds went elsewhere in the stack"}}, "agreement_of_the_functionals": {"formation_energies_of_one_sign": "4 of 4"}, "run_times": ["r²SCAN relaxation in our DFT code (266 atoms): 59 s on 16 vCPUs (AMD EPYC).", "search of the defect's forms with the learned potential PET-MAD, 2 runs (267 atoms): 437 to 588 s each on 16 vCPUs (AMD EPYC).", "r²SCAN single point with a search for lower states in our DFT code (266 atoms): 203 s on 16 vCPUs (AMD EPYC).", "r²SCAN rough single points on the proposed forms in our DFT code, 8 runs (267 atoms): 151 to 202 s each on 16 vCPUs (AMD EPYC 9755, Intel Xeon 6975P-C).", "r²SCAN relaxation in our DFT code, 25 runs (266 to 267 atoms): 11 to 62 s each on one H100.", "relaxations with a learned potential, and not DFT, 4 runs (267 atoms): 8 to 18 s each on one shared H100.", "r²SCAN single point with a search for lower states in our DFT code, 2 runs (267 atoms): 13 to 14 s each on one H100.", "HSE06 relaxation in our DFT code (266 atoms): 371 s on 16 vCPUs (AMD EPYC).", "HSE06 single point with a search for lower states in our DFT code (266 atoms): 41 s on one H200.", "HSE06 relaxation in our DFT code, 12 runs (267 to 533 atoms): 18 to 109 s each on one H100.", "HSE06 single point with a search for lower states in our DFT code, 6 runs (267 atoms): 40 to 51 s each on one H100.", "HISS single point with a search for lower states in our DFT code, 4 runs (267 atoms): 54 to 74 s each on one H100.", "HISS single point with a search for lower states in our DFT code (266 atoms): 93 s on one H200.", "TASK single point with a search for lower states in our DFT code, 4 runs (267 atoms): 13 to 20 s each on one H100.", "TASK single point with a search for lower states in our DFT code (266 atoms): 142 s on 16 vCPUs (AMD EPYC).", "HSE06 relaxation in our DFT code (532 atoms): 36 s on one H200."]}